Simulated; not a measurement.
{"material": "amorphous In₄₈Ga₃₆Sn₁₆ oxide", "nominal_atomic_percent": {"Ga": 13.95, "In": 18.6, "O": 61.24, "Sn": 6.2}, "how_its_cells_were_made": "The learned potential PET-MAD-S 1.6 cooled 6 melts of about 98 atoms (starting temperature 3100 to 3700 K) at 69 to 81 K/ps, with its pressure corrected to DFT's, to 45% of their starting temperature, and then to 300 K in a few ps. VASP, in r²SCAN+rVV10 without spin, then relaxed each glass's atoms and volume at 0 K. Springs kept the hot anions from pairing. So fast a quench leaves more disorder than a real glass has, and the composition may really crystallise or unmix.", "cell": "Number 1 of 6. One cell's values scatter about the glass's.", "atoms_in_the_cell": {"Ga": 14, "In": 18, "O": 60, "Sn": 6}, "structure": {"method": "A learned potential's quench, last relaxed in r²SCAN+rVV10 by our DFT code.", "cubic_cell_side_angstrom": 10.795, "positions_angstrom": {"Ga": [[6.65, 9.79, 6.1], [0.93, 6.37, 6.36], [1.46, 5.46, 9.04], [2.62, 0.12, 0.8], [6.58, 4.55, 8.56], [9.12, 8.08, 4.41], [3.83, 4.57, 7.58], [9.34, 3.29, 3.31], [2.1, 3.95, 4.98], [8.74, 5.69, 2.17], [5.84, 10.34, 0.7], [9.99, 2.56, 9.43], [2.43, 2.34, 9.36], [6.72, 1.21, 4.17]], "In": [[0.85, 8.92, 2.64], [6.41, 7.64, 3.26], [5.63, 5.53, 0.73], [5.18, 4.62, 4.89], [0.15, 10.5, 9.19], [0.86, 5.38, 1.21], [9.4, 1.63, 6.4], [4.85, 1.77, 6.64], [9.38, 7.9, 7.65], [9.42, 0.34, 1.58], [3.08, 8.07, 10.68], [3.56, 2.87, 1.89], [9.29, 4.85, 6.3], [7.51, 10.75, 9.03], [1.04, 1.11, 3.7], [9.22, 5.37, 9.56], [6.26, 7.69, 8.56], [3.77, 7.57, 6.33]], "O": [[9.8, 6.95, 5.85], [0.15, 9.23, 7.57], [3.02, 9.69, 6.83], [0.6, 4.68, 5.71], [7.59, 4.08, 10.12], [10.56, 9.23, 4.44], [8.83, 3.27, 5.08], [2.77, 4.1, 9.07], [7.92, 3.98, 2.25], [2.86, 4.81, 1.69], [1.63, 6.63, 10.43], [5.43, 5.71, 3.13], [6.67, 1.0, 10.64], [2.53, 1.94, 0.34], [7.23, 6.83, 1.34], [0.14, 4.28, 10.11], [2.49, 6.05, 7.49], [3.85, 0.83, 2.28], [9.21, 2.07, 0.3], [5.62, 5.89, 9.44], [1.45, 6.97, 2.57], [7.67, 0.65, 5.68], [3.39, 1.33, 8.18], [4.2, 8.27, 8.91], [3.16, 5.4, 4.54], [7.84, 5.55, 7.65], [9.71, 6.43, 0.72], [8.32, 6.57, 3.7], [1.79, 7.74, 5.55], [4.28, 10.46, 10.59], [9.5, 3.37, 7.82], [7.47, 8.85, 4.65], [7.33, 1.23, 2.43], [0.48, 0.84, 5.78], [4.26, 8.0, 4.04], [0.79, 0.07, 1.75], [2.22, 10.2, 4.16], [2.01, 9.91, 9.92], [5.74, 2.66, 4.86], [8.4, 7.32, 9.41], [10.35, 4.7, 2.71], [5.42, 3.48, 1.04], [4.99, 5.72, 6.62], [7.79, 9.2, 7.6], [5.8, 9.51, 2.31], [9.28, 8.99, 2.15], [10.72, 6.14, 8.08], [6.8, 9.11, 10.39], [5.71, 0.09, 7.72], [5.31, 0.02, 4.84], [4.35, 7.08, 1.18], [5.39, 3.38, 7.93], [2.83, 9.22, 1.73], [5.65, 8.29, 6.64], [2.15, 2.8, 3.57], [9.39, 9.92, 10.47], [0.75, 1.68, 9.08], [9.9, 1.58, 3.22], [9.22, 0.88, 8.4], [3.37, 3.34, 6.19]], "Sn": [[7.27, 2.65, 0.84], [4.1, 9.96, 3.39], [3.39, 6.45, 2.86], [1.21, 9.69, 5.91], [3.84, 10.23, 8.58], [8.52, 8.19, 0.43]]}}, "density": {"method": "The volume that VASP's r²SCAN+rVV10 gave after the learned potential's quench.", "known_error": "It was 4% from the measured density (root mean square) in 45 oxide glasses and dense films.", "g_per_cm3": 6.22}, "thermal_conductivity": {"method": "Calculated by the harmonic theory of Allen and Feldman, in r²SCAN+rVV10 without spin, by our plane-wave PAW DFT code. That relaxed the cell's atoms again at its volume, to 0.003 eV/Å, and found its force constants by perturbation theory, at 500 eV and Γ. They were interpolated to 4×4×4 wavevectors, with the long-ranged forces of the Born charges. A mode's diffusivity sums its couplings to the others by the heat flux, and we gave that sum's delta function a Gaussian's standard deviation of 1.1 meV, which is four spacings of the lower half of the modes. The modes have Bose–Einstein statistics, and the structure is frozen at every temperature. Anharmonicity, the long free paths of sound waves, any electrons' heat and a film's interfaces are left out.", "known_error": "It usually reads low, and it failed its check on films. For about 55 bulk oxide glasses at room temperature, it gave a median 0.8 of the measured value, and 0.65 to 1.1 for eight in ten. About a quarter of those were measured as diffusivities, which we multiplied by our own heat capacities. For 19 oxide and nitride films the median was 0.8 too, but that range was 0.5 to 1.6, and it predicted the changes between one laboratory's films no better than assuming none. In–Zn and In–Ga–Zn oxides read 0.45 to 0.75, and no oxide of Hf or Zr could be checked. Other temperatures are nearly unchecked, and the cold values can be much lower still, as Si₃N₄'s was at 100 K.", "at_300_k_w_per_m_k": 0.789, "along_x_y_and_z_at_300_k_w_per_m_k": [0.77, 0.836, 0.762], "by_temperature_w_per_m_k": {"100 K": 0.436, "150 K": 0.579, "200 K": 0.676, "250 K": 0.743, "300 K": 0.789, "400 K": 0.846, "500 K": 0.877, "600 K": 0.896}}, "dielectric_response": {"method": "Perturbation theory in r²SCAN+rVV10 by our DFT code, on a shifted 2×2×2 mesh, with the ions' part from the harmonic modes at Γ. One soft mode can dominate that part in a cell.", "known_error": "These weren't themselves checked against measurements. In 356 oxide cells both constants were a median 2% above those of a method in VASP, whose static constant erred by about 25% against measured oxides. That one was 1.6 to 1.8 times too high for five of nine films with much La or Zr, and only 0.4 to 0.6 of the four highest measured constants, those of Nb₂O₅, SrTa₂O₆, LaLuO₃ and a bismuth borate.", "electronic_dielectric_constant": 4.06, "static_dielectric_constant": 13.0, "mean_born_charges_e": {"Ga": 2.98, "In": 3.28, "O": -2.08, "Sn": 4.05}}, "run_times": ["r²SCAN+rVV10 relaxation, perturbation theory with a field and Allen–Feldman sums in our DFT code (98 atoms): 586 s on 16 vCPUs (AMD EPYC)."]}